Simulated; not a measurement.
{"property": "capture of carriers at a defect's level", "host": "β-Ga₂O₃", "formula": "Ga2O3", "space_group": "C2/m", "defect": "Pt on a site of Ga", "symbol": "Pt_Ga", "level": "(+1/0)", "lies_on": "site 2 of Ga's 2 kinds (6 O at a mean 2.00 Å in the crystal)", "series": ["Capture at the levels of Pt_Ga in β-Ga₂O₃", "Capture at the (+1/0) level of Pt_Ga in β-Ga₂O₃, alone and with a neighbouring defect", "Capture at the (+1/0) level of defects on a site of Ga in β-Ga₂O₃", "Capture at the (+1/0) level of Pt on a cation's site, in several hosts"], "method": "Every value is calculated by DFT, and not measured, in our plane-wave PAW DFT code. Each is under its method's name: the screened hybrid HSE06; DD-r²SCAN, which is r²SCAN with a share of 1/ε∞ = 0.265 of unscreened exact exchange; the middle-range hybrid HISS; or plain r²SCAN, whose gap is too narrow. The cell has 170 sites, on r²SCAN's lattice, with one mean-value k-point and smooth cutoffs centred on 510 eV (HSE06 and HISS) and 570 eV (DD-r²SCAN and r²SCAN). Each charge's start came from a search of many sites, shapes and spins in r²SCAN and HSE06. HSE06 relaxed those starts. To find two states that a downhill path joins, one charge's structure is then given the other charge and relaxed. Each method relaxed both states at those spins, and followed each along the line through the minima, with closed shells kept unpolarised. Lower electronic states were searched for at both minima's structures, and not at the other points. The points take a looser SCF tolerance than the default, which moved a test's energy by under 0.2 meV. Where the carrier leaves its orbital on the defect, the difference of the two curves is extended as a straight line. Levels have Kumagai and Oba's correction (Phys. Rev. B 89, 195205), and count from that method's own band edges. The ions beyond the cell are added, as a second vibration that a point charge displaces, to the relaxation energies, Huang–Rhys factors, light, barriers and cross-sections. Cross-sections follow Alkauskas, Yan and Van de Walle (Phys. Rev. B 90, 075202), on each method's anharmonic curves. All take HSE06's electron–phonon coupling with the bands within 26 meV of the edge, uncorrected for the cell's charge, and a point charge's Sommerfeld factor at HSE06's harmonic mean mass. That analysis is by our own code. There is no spin–orbit coupling, dispersion term, vibrational entropy or narrowing of the gap by vibrations.", "lab_check": {"result": "This kind missed most of the marks that were set before it was compared with measurements. Only its levels passed. The figures are HSE06's, mostly for Si, Ge and GaN, and no gate oxide or silicon nitride was checked.", "levels": "Passed in HSE06 and DD-r²SCAN, and missed in the other two. 55 of 57 were found, and missed by 0.13 eV on average (10% of the gap), and by up to 0.67. DD-r²SCAN's missed by 0.13, HISS's by 0.18 and r²SCAN's by 0.28. Differences within a host missed by 0.14 eV, which is 90% of their mean size, though those over 0.2 eV had the right sign in 93% of pairs. The only three in oxides (Ga₂O₃ and ZnO) were all about 0.4 eV too shallow (34 to 71% of their depth). HSE06's gaps of GaN and AlN are 8% too narrow, and the other hybrids' 5 to 16% too wide. Oxides' gaps may be further off.", "relaxation_energies": "Missed. 20 were too large by 0.17 eV on average (53% of the measured mean), as an offset and not a factor, and the other hybrids' were larger still. In GaN about 0.07 eV of that comes from how the measured ones are defined. Changes within a host were good to 28%, and those over 0.1 eV had the right sign in 96% of pairs. Ten phonon energies were 37% too low, largely as they leave out the ions beyond the cell.", "light": "Missed. All 16 energies were too low, by 0.45 eV on average (17%; DD-r²SCAN's missed by 12% and HISS's by 11%) and by up to 1.3 in ZnO, though changes over 0.2 eV within a host all had the right sign. Ten widths in GaN were within 11% on average, but their order was unreliable.", "cross_sections": "Missed badly. 30 of 44 got a value. The 16 that release under three times their relaxation energy were off by a median factor of 10, and by up to 10⁵. The other 14 were off by a median factor of about 6,000, and by up to 10¹⁰ or more, nearly all too low, as were all 7 at attractive centres.", "barriers": "Missed. The cross-sections' own had a value for only 11, which missed by 0.02 eV on average, or as much as their size. Of the 16 classical barriers on the curves, 8 were under 0.1 eV, and the rest were 0.12 to 2.3 eV. So a high barrier or a small cross-section here doesn't show that the real capture is slow."}, "known_error": "A random sample, of 69 levels of 25 defects, was repeated in HSE06 in a cell about twice as large, at one k-point. In gaps over 2 eV the levels moved by 0.3% of the gap on average, the relaxation energies by 1.5% of their mean and the barriers by 5% of theirs. In narrower gaps those were 1.3%, 7% and 27%, the last mostly in a few cases. Cross-sections typically moved under twofold, but at worst by over 10⁵ (in Ge). By the later, fuller set of those repeats, about one in nine distances between the minima, and one in seven Huang–Rhys factors, moved by 10% or more. Searching 26 crossings in all coordinates changed their barriers by about 20% of their mean, and lowered 5 by over 0.1 eV. In a small cell, VASP's HSE06 repeated 172 sums of the two relaxation energies to 0.3% of their mean in the wider gaps, and to 0.5% in the narrower. In one more it ended in another electronic state, and was 55% higher. A barrier that rests on an extended curve is rough. Searching 47 defects again, with three times the random moves, found a state that was over 0.1 eV lower at 5 of their 154 stable charges (3%), all in oxides.", "definitions": "Q is the mass-weighted distance along the straight line from the higher charge's minimum (x = 0) to the lower's (x = 1). A charge's relaxation energy is its energy at the other's structure above its own minimum. Its phonon energy is from the cell's curvature along Q about that minimum, and its Huang–Rhys factor counts the phonons in its relaxation. A barrier on the curves is the least classical energy at which the two states meet, with the carrier at its band's edge. Tunnelling or a crossing off the line can make a real activation energy far lower, and a repulsive centre's field adds to it. Marcus's is (released − λ)²/4λ, for the mean relaxation energy λ, where the two are within twofold. A capture is inverted if it releases more than the final charge's relaxation energy. Light's energies are vertical ones, between the level and that band's edge. They're given where they lie in the gap and both charges keep the carrier on the defect, and don't show that it glows. A width is at half height, for a Gaussian. It takes one vibration along the line for all those in the cell, and so is narrower than they would give wherever soft and stiff ones both take part. A cross-section is for direct capture by many phonons alone, into one final structure, and is the coefficient over √(3kT/m), with the density-of-states mass. It leaves out capture through excited or hydrogen-like states, other vibrations, Auger capture and light, so a real one can be far larger. The carrier is taken to be in its band, though many oxides trap holes by themselves. A host's atom between the sites, with an empty site beside it, has sometimes just swung aside by about 1 Å, with its bonds whole. A small v is a vacancy.", "notes_with_values_in_HSE06_unless_they_name_another_method": ["In this host HSE06 traps a hole with no defect, about 0.24 eV from its band's edge. So a defect binds one only by as much as its level is deeper than that."], "band_gap_eV": {"HSE06": 4.21, "DD-r²SCAN": 5.54, "HISS": 5.39, "r²SCAN": 3.02}, "level_above_valence_band_eV": {"HSE06": 3.54, "DD-r²SCAN": 4.06, "HISS": 4.06, "r²SCAN": 2.73}, "distance_between_the_minima_u½Å": {"HSE06": 2.27, "DD-r²SCAN": 2.32, "HISS": 2.33, "r²SCAN": 2.24}, "longest_move_of_an_atom_Å": {"HSE06": 0.28, "DD-r²SCAN": 0.28, "HISS": 0.28, "r²SCAN": 0.28}, "part_of_each_relaxation_energy_from_ions_beyond_the_cell_eV": 0.3, "states": [{"charge": 1, "net_spin_μB": 0, "structure_in_HSE06": "One Pt lies on a 6-fold site of Ga, with 6 O at 1.98 to 2.02 Å.", "relaxation_energy_eV": {"HSE06": 1.58, "DD-r²SCAN": 1.67, "HISS": 1.73, "r²SCAN": 1.45}, "phonon_energy_meV": {"HSE06": 53, "DD-r²SCAN": 54, "HISS": 55, "r²SCAN": 51}, "Huang_Rhys_factor": {"HSE06": 28.0, "DD-r²SCAN": 29.0, "HISS": 30.0, "r²SCAN": 26.0}}, {"charge": 0, "net_spin_μB": 1, "structure_in_HSE06": "One Pt lies on a 6-fold site of Ga, with 6 O at 2.01 to 2.29 Å.", "relaxation_is_a_rough_one_from_an_extended_curve_in": "HSE06 and r²SCAN", "relaxation_energy_eV": {"HSE06": 1.48, "DD-r²SCAN": 1.57, "HISS": 1.63, "r²SCAN": 1.33}, "phonon_energy_meV": {"HSE06": 40, "DD-r²SCAN": 41, "HISS": 42, "r²SCAN": 39}, "Huang_Rhys_factor": {"HSE06": 33.0, "DD-r²SCAN": 35.0, "HISS": 35.0, "r²SCAN": 30.0}}], "electron_capture": {"reaction": "Pt_Ga(+1) + e⁻ → Pt_Ga(0)", "centre": "attractive", "energy_released_eV": {"HSE06": 0.67, "DD-r²SCAN": 1.48, "HISS": 1.33, "r²SCAN": 0.29}, "barrier_rests_on_an_extended_curve_in": "r²SCAN", "barrier_on_the_curves_eV": {"DD-r²SCAN": 0.0, "HISS": 0.02}, "Marcus's_barrier_eV": {"HSE06": 0.12, "DD-r²SCAN": 0.0, "HISS": 0.02, "r²SCAN": 0.22}, "absorbed_light_that_frees_the_carrier_eV": {"HSE06": 2.25, "DD-r²SCAN": 3.15, "HISS": 3.06, "r²SCAN": 1.74}, "doubts_on_the_cross_section": "The coupling along the line is very weak, as it is where symmetry forbids it, so other vibrations, or a band just past the edge, may carry the capture. An attractive centre often captures much faster through its hydrogen-like states.", "direct_multiphonon_cross_section_at_300_K_cm²": {"HSE06": 4.5e-18, "DD-r²SCAN": 3.4e-16, "HISS": 1.9e-16, "r²SCAN": 8.9e-20}, "its_range_among_the_hybrids_in_decades": 1.9, "in_HSE06": {"coupling_eV_per_u½Å": 0.0029, "coupling_taken_at": "Pt_Ga(0)", "Sommerfeld_factor_at_300_K": 7.7, "coefficient_at_300_K_cm³_per_s": 1e-10, "cross_section_cm²": {"150 K": 3e-18, "450 K": 6.9e-18}, "its_activation_energy_near_300_K_eV": 0.03}}, "hole_capture": {"reaction": "Pt_Ga(0) + h⁺ → Pt_Ga(+1)", "centre": "neutral", "energy_released_eV": {"HSE06": 3.54, "DD-r²SCAN": 4.06, "HISS": 4.06, "r²SCAN": 2.73}, "Marcus's_barrier_eV": {"HSE06": 0.66, "DD-r²SCAN": 0.92, "HISS": 0.85, "r²SCAN": 0.33}, "emitted_light_eV": {"HSE06": 1.95, "DD-r²SCAN": 2.39, "HISS": 2.33, "r²SCAN": 1.28}, "its_width_at_0_K_eV": {"HSE06": 0.64, "DD-r²SCAN": 0.65, "HISS": 0.67, "r²SCAN": 0.6}, "direct_multiphonon_cross_section_at_300_K_cm²": {"HSE06": 1.1e-22, "DD-r²SCAN": "under 1e-24", "HISS": 1.3e-24, "r²SCAN": 2.1e-19}, "in_HSE06": {"coupling_eV_per_u½Å": 0.016, "coupling_taken_at": "Pt_Ga(0)", "Sommerfeld_factor_at_300_K": 1.0, "coefficient_at_300_K_cm³_per_s": 6.9e-16, "cross_section_cm²": {"150 K": 8.2e-24, "450 K": 1.8e-21}, "its_activation_energy_near_300_K_eV": 0.15}}, "agreement_between_methods": {"the_level_lies": {"in the gap's upper half": "HSE06, DD-r²SCAN, HISS and r²SCAN"}, "the_lower_barrier_on_the_curves_is": {"the electron's": "HSE06, DD-r²SCAN, HISS and r²SCAN"}, "the_electron's_capture_is": {"not inverted": "HSE06, DD-r²SCAN, HISS and r²SCAN"}, "the_hole's_capture_is": {"inverted": "HSE06, DD-r²SCAN, HISS and r²SCAN"}, "range_of_λ_among_the_hybrids_as_percent_of_its_mean": 9}, "atoms_in_HSE06": {"orbital_that_takes_the_carrier": "By Löwdin's projections at x = 0.5 and one k-point, which can make like atoms differ, it has 50% on Pt1 (mostly d), 16% on O3 (mostly p) and 14% on O5 (mostly p), and 0% on the half of the atoms that is furthest from the defect.", "bonds_and_near_distances_that_change_most_Å_from_+1_to_0": ["O5–Pt1 2.018 → 2.291", "O3–Pt1 1.992 → 2.228", "Ga2–O5 2.122 → 2.013", "Ga3–O5 2.060 → 1.969", "Ga1–O3 1.970 → 1.888", "Ga4–O5 1.908 → 1.846"], "columns": "atom | place at x = 0, in Å from the defect's middle | move to x = 1, in Å | moments at x = 0 and 1, in μB | Bader charges likewise", "nearest_atoms": ["Pt1 | 0.00 0.00 0.00 | 0.00 0.01 -0.02 | 0.00 0.62 | 1.72 1.38", "O1 | 1.90 0.00 0.58 | 0.01 -0.01 0.03 | 0.00 0.01 | -1.19 -1.22", "O2 | -1.94 0.00 -0.46 | -0.02 0.01 -0.03 | 0.00 0.01 | -1.21 -1.23", "O3 | 0.32 1.53 -1.23 | 0.15 0.21 -0.12 | 0.00 0.16 | -1.18 -1.25", "O4 | 0.32 -1.53 -1.23 | 0.01 -0.05 0.00 | 0.00 0.01 | -1.18 -1.21", "O5 | -0.16 -1.52 1.32 | 0.02 -0.22 0.13 | 0.00 0.13 | -1.20 -1.28", "O6 | -0.16 1.52 1.32 | 0.01 0.05 -0.01 | 0.00 0.01 | -1.20 -1.24", "Ga1 | 0.00 3.10 -0.08 | 0.02 0.01 -0.04 | 0.00 0.00 | 2.05 2.05", "Ga2 | 0.00 -3.10 -0.08 | -0.01 0.01 0.05 | 0.00 0.00 | 2.05 2.06", "Ga3 | 1.77 -1.55 2.04 | -0.04 -0.02 0.01 | 0.00 0.00 | 2.04 2.05", "Ga4 | -1.53 -1.52 2.65 | 0.01 -0.04 0.01 | 0.00 0.01 | 1.98 1.98", "O7 | 1.38 -3.05 3.17 | 0.06 -0.04 0.04 | 0.00 0.00 | -1.34 -1.34"]}, "curves_in_HSE06": {"columns": "x | Q in u½Å | the cell's energy in eV above its own minimum, of Pt_Ga(+1) | of Pt_Ga(0). Brackets mark a point that the curve leaves out, as one charge's electrons are changing their state there or before it, and a dash one that wasn't obtained.", "points": ["-1.03 | -2.35 | 2.640 | (3.679)", "-0.80 | -1.81 | 1.434 | (2.480)", "-0.55 | -1.25 | 0.631 | (1.684)", "-0.30 | -0.69 | 0.174 | (1.232)", "0.00 | 0.00 | 0.000 | (1.062)", "0.25 | 0.57 | 0.100 | 0.640", "0.50 | 1.14 | 0.371 | 0.273", "0.75 | 1.71 | 0.776 | 0.065", "1.00 | 2.27 | 1.288 | 0.000", "1.36 | 3.09 | 2.166 | 0.123", "1.81 | 4.11 | 3.399 | 0.571", "2.30 | 5.22 | 4.837 | 1.368", "2.85 | 6.48 | (6.421) | 2.567"]}, "repeats": {"HSE06_in_80_sites_at_one_k_point": {"level_above_valence_band_eV": 3.52, "distance_u½Å": 2.15, "relaxation_energies_eV": [1.6, 1.46], "barriers_eV": {"electron": 0.12, "hole": 0.67}, "sum_of_that_cell's_own_two_relaxation_energies_at_those_structures_eV": {"HSE06 in our DFT code": 2.303, "HSE06 in VASP 6.6.1, at 600 eV": 2.286}}}, "host_crystal": {"primitive_cell_Å": ["0.0000 3.0398 0.0000", "-1.3888 0.0000 5.6410", "6.1283 -1.5199 0.0022"], "supercell_matrix": [[-2, -2, -1], [-4, 1, 0], [1, -1, -2]], "nearest_image_Å": 12.6, "means_over_directions_in_r²SCAN": {"optical_permittivity": 3.78, "static_permittivity": 11.0, "mean_longitudinal_optical_phonon_meV": 80}, "masses_of_one_band_and_valley_in_HSE06": {"electron": {"density_of_states": 0.27, "harmonic_mean": 0.27}, "hole": {"density_of_states": 3.7, "harmonic_mean": 3.6}}}, "run_times": ["HSE06 relaxation and search for lower electronic states in our DFT code, 3 runs (170 atoms): 24 to 30 s each on one H200.", "HSE06 in our DFT code: both charges' relaxations, the points of both curves, and the searches for lower electronic states, 2 runs (80 to 170 atoms): 92 to 201 s each on one H200.", "HSE06 relaxation of the perfect supercell, and band edges in the primitive cell, in our DFT code, 2 runs (80 to 170 atoms): 13 to 19 s each on one H200.", "HSE06 electron–phonon couplings with the band edges in our DFT code (170 atoms): 116 s on one H200.", "DD-r²SCAN in our DFT code: both charges' relaxations, the points of both curves, and the searches for lower electronic states (170 atoms): 291 s on one H200.", "DD-r²SCAN relaxation of the perfect supercell, and band edges in the primitive cell, in our DFT code (170 atoms): 23 s on one H200.", "HISS in our DFT code: both charges' relaxations, the points of both curves, and the searches for lower electronic states (170 atoms): 347 s on one H200.", "HISS relaxation of the perfect supercell, and band edges in the primitive cell, in our DFT code (170 atoms): 51 s on one H200.", "r²SCAN in our DFT code: both charges' relaxations, the points of both curves, and the searches for lower electronic states (170 atoms): 1,102 s on 32 vCPUs (AMD EPYC).", "r²SCAN relaxation of the perfect supercell, and band edges in the primitive cell, in our DFT code (170 atoms): 30 s on 32 vCPUs (AMD EPYC)."]}